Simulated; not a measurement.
{"formula": "MgGeAs2", "space_group": "I-42d", "property": "orbital make-up of the electronic states", "method": {"name": "r²SCAN, with Löwdin's projections of the states", "program": "our DFT code", "known_error": "In our tests on 61 crystals, our DFT code and VASP agreed within 0.05 eV on a centre and 1 point on a share nine times in ten, but another choice of orbitals often changes a share by 10 to 60% of itself, and typically moves a centre by 0.1 eV, or by 0.3 for an early metal's d and 0.7 for a metal's p."}, "notes": ["Our DFT code projects the states on free atoms' orbitals, made orthogonal by Löwdin's method, and our own script averages over energy, so counts and shares are approximate.", "A shell's centre is the mean energy of the middle 80% of its filled states, over all its element's atoms, and its marks are the means around their 10% and 90% points. Its count includes its share of the bonds, so a formally empty shell has one too.", "Energies are from the valence-band top, and states are counted down to −17 eV. A shell may have gaps between its marks, so its centre is a mean and needn't be a level. Weight in a distant band can pull a mark far out, and the centre too.", "The shares of the highest filled and the lowest empty state are means over any states that are degenerate with them. Those within 0.3 eV can differ, since a flatter band nearby can outweigh that state.", "The rest of the states lies in shells that aren't named, such as most elements' outer s, or in no orbital, as between the atoms. Most metals' empty p shells aren't projected on, so their neighbours' counts and shares take in part of that weight.", "The remaining notes are on the crystal's structure and ground state.", "The gap in r²SCAN is typically 20 to 30% too narrow, by our tests."], "structure": {"cell": {"a": 5.963, "c": 11.097}, "sites": [["Mg", "4a", 0, 0, 0], ["Ge", "4b", 0, 0, 0.5], ["As", "8d", 0.2753, 0.25, 0.125]], "relaxed_in": "r²SCAN", "starting_structure": "a calculated one from the Materials Project"}, "values": {"filled_shells": {"Ge 4s": {"electrons_per_atom": 1.3, "centre_eV": -9.29, "lower_mark_eV": -12.5, "upper_mark_eV": -5.9}, "Ge 4p": {"electrons_per_atom": 2.4, "centre_eV": null, "lower_mark_eV": null, "upper_mark_eV": -1.8}, "As 4s": {"electrons_per_atom": 1.7, "centre_eV": -10.5, "lower_mark_eV": -12.4, "upper_mark_eV": -5.6}, "As 4p": {"electrons_per_atom": 4.0, "centre_eV": -2.31, "lower_mark_eV": -5.5, "upper_mark_eV": -0.6}}, "shares_within_0.3_eV_of_the_valence_band_top_percent": {"As 4p": 92, "Ge 4p": 4, "the rest": 3}, "shares_within_0.3_eV_of_the_conduction_band_bottom_percent": {"As 4p": 40, "Ge 4s": 23, "As 4s": 15, "Ge 4p": 5, "the rest": 17}, "shares_of_the_highest_filled_state_percent": {"As 4p": 94, "Ge 4p": 3, "the rest": 3}, "shares_of_the_lowest_empty_state_percent": {"As 4s": 29, "Ge 4s": 23, "As 4p": 23, "the rest": 25}}, "ground_state": {"method": "r²SCAN", "program": "our DFT code", "energy_above_hull_meV_per_atom": 8, "magnetic_order": "none"}, "notes_on_the_results": {"notes": ["Part of Ge 4p lies far down, among the s bands, which pull its lower mark down to −10.8 eV, and can pull its centre too, which comes out at −4.58 eV, so neither is given as a value."]}, "run_times": {"this_property": ["Our DFT code, r²SCAN single point with density of states (8 atoms, 5×5×5 k-mesh, 11×11×11 k-mesh for the density of states): 17 s on 16 vCPUs (AMD EPYC)."]}}